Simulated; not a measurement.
{"formula": "C12H14N4O3", "space_group": "P-1", "property": "electric field gradients and quadrupole couplings", "method": {"name": "r²SCAN+rVV10", "program": "dft", "known_error": "In our tests on 74 crystals, 83 quadrupole couplings of various elements lay typically 10% from the measured ones, and within 25% four times in five, though small ones can be far off."}, "notes": ["The gradients are for atoms at rest. Vzz is the tensor's principal value of largest size. A coupling is the size of eQVzz/h, for the isotope's tabulated quadrupole moment Q (Stone, IAEA, INDC(NDS)-0833, 2021). A site's number counts its element's sites in the structure's order.", "Our tests had no ²H, and no ¹⁴N in a molecule. Where water or a CH₃, NH₃ or NH₄ group turns, a measured coupling is an average, and can be far smaller.", "The remaining notes are on the crystal's structure and ground state.", "In a crystal of molecules, the gap in r²SCAN+rVV10 was typically 35 to 45% narrower than by G₀W₀ in our tests."], "caution": "Some of these results are doubtful; see the notes after them.", "values": {"sites": {"C1": {"Vzz_1e21_V_per_m2": 1.28, "asymmetry": 0.69}, "C2": {"Vzz_1e21_V_per_m2": -4.85, "asymmetry": 0.75}, "C3": {"Vzz_1e21_V_per_m2": 2.06, "asymmetry": 0.98}, "C4": {"Vzz_1e21_V_per_m2": 0.88, "asymmetry": 0.21}, "C5": {"Vzz_1e21_V_per_m2": 5.39, "asymmetry": 0.08}, "C6": {"Vzz_1e21_V_per_m2": 3.12, "asymmetry": 0.06}, "C7": {"Vzz_1e21_V_per_m2": 2.98, "asymmetry": 0.21}, "C8": {"Vzz_1e21_V_per_m2": 3.5, "asymmetry": 0.01}, "C9": {"Vzz_1e21_V_per_m2": -2.0, "asymmetry": 0.71}, "C10": {"Vzz_1e21_V_per_m2": -2.48, "asymmetry": 0.27}, "C11": {"Vzz_1e21_V_per_m2": 3.16, "asymmetry": 0.06}, "C12": {"Vzz_1e21_V_per_m2": 3.25, "asymmetry": 0.22}, "H1": {"Vzz_1e21_V_per_m2": 2.8, "asymmetry": 0.03, "isotope": "2H", "quadrupole_coupling_size_MHz": 0.194, "highest_NQR_line_MHz": 0.147}, "H2": {"Vzz_1e21_V_per_m2": 2.78, "asymmetry": 0.04, "isotope": "2H", "quadrupole_coupling_size_MHz": 0.192, "highest_NQR_line_MHz": 0.146}, "H3": {"Vzz_1e21_V_per_m2": 2.67, "asymmetry": 0.09, "isotope": "2H", "quadrupole_coupling_size_MHz": 0.185, "highest_NQR_line_MHz": 0.143}, "H4": {"Vzz_1e21_V_per_m2": 2.84, "asymmetry": 0.04, "isotope": "2H", "quadrupole_coupling_size_MHz": 0.196, "highest_NQR_line_MHz": 0.149}, "H5": {"Vzz_1e21_V_per_m2": 2.59, "asymmetry": 0.07, "isotope": "2H", "quadrupole_coupling_size_MHz": 0.179, "highest_NQR_line_MHz": 0.137}, "H6": {"Vzz_1e21_V_per_m2": 2.79, "asymmetry": 0.03, "isotope": "2H", "quadrupole_coupling_size_MHz": 0.193, "highest_NQR_line_MHz": 0.146}, "H7": {"Vzz_1e21_V_per_m2": 2.65, "asymmetry": 0.04, "isotope": "2H", "quadrupole_coupling_size_MHz": 0.183, "highest_NQR_line_MHz": 0.14}, "H8": {"Vzz_1e21_V_per_m2": 2.72, "asymmetry": 0.03, "isotope": "2H", "quadrupole_coupling_size_MHz": 0.188, "highest_NQR_line_MHz": 0.142}, "H9": {"Vzz_1e21_V_per_m2": 2.7, "asymmetry": 0.08, "isotope": "2H", "quadrupole_coupling_size_MHz": 0.187, "highest_NQR_line_MHz": 0.144}, "H10": {"Vzz_1e21_V_per_m2": 2.87, "asymmetry": 0.06, "isotope": "2H", "quadrupole_coupling_size_MHz": 0.198, "highest_NQR_line_MHz": 0.151}, "H11": {"Vzz_1e21_V_per_m2": 2.72, "asymmetry": 0.07, "isotope": "2H", "quadrupole_coupling_size_MHz": 0.188, "highest_NQR_line_MHz": 0.144}, "H12": {"Vzz_1e21_V_per_m2": 2.88, "asymmetry": 0.04, "isotope": "2H", "quadrupole_coupling_size_MHz": 0.199, "highest_NQR_line_MHz": 0.151}, "H13": {"Vzz_1e21_V_per_m2": 2.86, "asymmetry": 0.04, "isotope": "2H", "quadrupole_coupling_size_MHz": 0.197, "highest_NQR_line_MHz": 0.15}, "H14": {"Vzz_1e21_V_per_m2": 2.79, "asymmetry": 0.06, "isotope": "2H", "quadrupole_coupling_size_MHz": 0.193, "highest_NQR_line_MHz": 0.147}, "O1": {"Vzz_1e21_V_per_m2": 16.8, "asymmetry": 0.54, "isotope": "17O", "quadrupole_coupling_size_MHz": 10.4, "highest_NQR_line_MHz": 2.97}, "O2": {"Vzz_1e21_V_per_m2": 15.6, "asymmetry": 0.53, "isotope": "17O", "quadrupole_coupling_size_MHz": 9.63, "highest_NQR_line_MHz": 2.75}, "O3": {"Vzz_1e21_V_per_m2": -13.3, "asymmetry": 0.33, "isotope": "17O", "quadrupole_coupling_size_MHz": 8.22, "highest_NQR_line_MHz": 2.42}, "N1": {"Vzz_1e21_V_per_m2": -5.88, "asymmetry": 0.52, "Vzz_axis": "at 87° to its shortest bond (to N)", "isotope": "14N", "quadrupole_coupling_size_MHz": 2.91, "highest_NQR_line_MHz": 2.56}, "N2": {"Vzz_1e21_V_per_m2": -9.02, "asymmetry": 0.71, "Vzz_axis": "at 44° to its shortest bond (to N)", "isotope": "14N", "quadrupole_coupling_size_MHz": 4.46, "highest_NQR_line_MHz": 4.14}, "N3": {"Vzz_1e21_V_per_m2": -9.74, "asymmetry": 0.31, "Vzz_axis": "at 55° to its shortest bond (to N)", "isotope": "14N", "quadrupole_coupling_size_MHz": 4.81, "highest_NQR_line_MHz": 3.98}, "N4": {"Vzz_1e21_V_per_m2": -8.92, "asymmetry": 0.43, "Vzz_axis": "at 43° to its shortest bond (to C)", "isotope": "14N", "quadrupole_coupling_size_MHz": 4.41, "highest_NQR_line_MHz": 3.78}}}, "structure": {"cell": {"a": 7.721, "b": 8.755, "c": 9.304, "alpha": 86.98, "beta": 82.09, "gamma": 73.75}, "sites": [["C", "2i", 0.068, 0.1441, 0.147], ["C", "2i", 0.0875, 0.7079, 0.8605], ["C", "2i", 0.1343, 0.4503, 0.7715], ["C", "2i", 0.1431, 0.1486, 0.5208], ["C", "2i", 0.1472, 0.2092, 0.6679], ["C", "2i", 0.2987, 0.5268, 0.2909], ["C", "2i", 0.3072, 0.5689, 0.1445], ["C", "2i", 0.3393, 0.621, 0.3901], ["C", "2i", 0.3565, 0.7073, 0.0972], ["C", "2i", 0.3697, 0.7576, 0.9452], ["C", "2i", 0.3917, 0.7569, 0.3427], ["C", "2i", 0.4009, 0.8002, 0.1969], ["H", "2i", 0.0512, 0.0797, 0.2491], ["H", "2i", 0.0197, 0.2153, 0.4766], ["H", "2i", 0.0311, 0.1977, 0.7453], ["H", "2i", 0.0732, 0.0672, 0.0569], ["H", "2i", 0.0738, 0.6443, 0.9628], ["H", "2i", 0.1454, 0.0234, 0.5311], ["H", "2i", 0.1959, 0.1761, 0.1351], ["H", "2i", 0.2616, 0.1576, 0.4455], ["H", "2i", 0.2724, 0.1511, 0.7134], ["H", "2i", 0.2594, 0.4204, 0.3279], ["H", "2i", 0.2795, 0.4928, 0.0674], ["H", "2i", 0.3292, 0.5893, 0.5044], ["H", "2i", 0.4241, 0.8297, 0.4202], ["H", "2i", 0.4406, 0.906, 0.1587], ["O", "2i", 0.092, 0.6084, 0.743], ["O", "2i", 0.1334, 0.3786, 0.6507], ["O", "2i", 0.1641, 0.3882, 0.8881], ["N", "2i", 0.262, 0.7463, 0.8453], ["N", "2i", 0.3192, 0.8108, 0.7192], ["N", "2i", 0.4573, 0.857, 0.742], ["N", "2i", 0.4924, 0.8273, 0.8802]], "relaxed_in": "r²SCAN+rVV10", "starting_structure": "a measured one from the Crystallography Open Database"}, "ground_state": {"method": "r²SCAN+rVV10", "program": "dft", "energy_above_hull_meV_per_atom": 252, "magnetic_order": "none"}, "notes_on_the_results": {"notes": ["By Löwdin's projections, N2's p orbital along the axis of Vzz holds 1.47 electrons, and the two across it 1.06 each on average; N3's p orbital along the axis of Vzz holds 1.49 electrons, and the two across it 1.04 each on average; N4's p orbital along the axis of Vzz holds 1.54 electrons, and the two across it 1.11 each on average. These counts move charge from anions to cations, so they compare only between sites with like neighbours, and to about 0.03 electron. In our tests such counts followed large changes of a gradient, but not always those of about 10%.", "Where the asymmetry is near 1, Vzz's sign and axis say little.", "The remaining notes are on the crystal's structure and ground state.", "Its volume ends 9% smaller than in the measured structure from which it began. The calculation leaves out thermal and zero-point expansion."]}, "run_times": {"this_property": ["r²SCAN+rVV10 single point with electric field gradients (66 atoms, 72 k-points): 26 s on 16 vCPUs (Intel Xeon).", "r²SCAN+rVV10 single point (66 atoms, 72 k-points): 72 s on 16 vCPUs (Intel Xeon).", "Together these used 26 vCPU-minutes."]}}